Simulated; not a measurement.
{"formula": "RuS3O9", "space_group": "Cc", "property": "effective masses", "method": {"name": "r²SCAN without spin–orbit coupling or phonons, as the bare bands' conductivity masses, averaged over each edge's carriers at 300 K", "program": "The DFT code and BoltzTraP2 26.3.1"}, "notes": ["A carrier's mass is the harmonic mean over directions.", "The distance to the next band is the least at one k-point, among the states within 0.1 eV of the edge.", "Values are capped at 50 mₑ. A heavier mass is only rough, and the interpolation's noise can make it far too light.", "Coordinates of k are in the reciprocal axes of the conventional cell.", "The remaining notes are on the crystal's structure and ground state.", "The gap in r²SCAN is typically 20 to 30% too narrow, by our tests."], "caution": "Some of these results are doubtful; see the notes after them.", "values": {"electron_mass_mₑ": 3.4, "electron_masses_by_direction_mₑ": {"at 5° from the normal to the bc plane": 1.2, "along b": 42, "at 5° from c": "over 50"}, "electron_density_of_states_mass_mₑ": 7.5, "effective_density_of_conduction_states_at_300_K_per_cm3": 5.2e+20, "conduction_bottom_at": "zone-boundary point k = (1, 0, 0)", "distance_to_the_next_conduction_band_eV": 0.32, "hole_mass_mₑ": 17, "hole_masses_by_direction_mₑ": {"at 15° from c": 11, "along b": 20, "at 15° from the normal to the bc plane": 30}, "hole_density_of_states_mass_mₑ": 18, "effective_density_of_valence_states_at_300_K_per_cm3": 1.9e+21, "valence_top_at": "Γ", "distance_to_the_next_valence_band_eV": 0.0}, "structure": {"cell": {"a": 12.879, "b": 7.667, "c": 9.354, "beta": 130.02}, "sites": [["Ru", "4a", 0, 0.2332, 0], ["S", "4a", 0.0952, 0.4214, 0.7863], ["S", "4a", 0.2016, 0.0563, 0.2265], ["S", "4a", 0.3408, 0.4531, 0.633], ["O", "4a", 0.0245, 0.4252, 0.8637], ["O", "4a", 0.0626, 0.2778, 0.6686], ["O", "4a", 0.0945, 0.4049, 0.2226], ["O", "4a", 0.1657, 0.1094, 0.0442], ["O", "4a", 0.2551, 0.3991, 0.9656], ["O", "4a", 0.2556, 0.3093, 0.5897], ["O", "4a", 0.3307, 0.1303, 0.3974], ["O", "4a", 0.3807, 0.4491, 0.2956], ["O", "4a", 0.4583, 0.4217, 0.6457]], "relaxed_in": "r²SCAN", "starting_structure": "a calculated one from the Alexandria database"}, "ground_state": {"method": "r²SCAN", "program": "dft", "energy_above_hull_meV_per_atom": 45, "magnetic_order": "none"}, "notes_on_the_results": {"notes": ["Electrons, whose edge lies at the zone-boundary point k = (1, 0, 0): 1.19 mₑ at 5° from the normal to the bc plane, 41.7 along b and 87 at 5° from c, with a harmonic mean of 3.42. Their density-of-states mass, with all bands and valleys, is 7.53 mₑ. At the edge's own wavevector, the next band lies 0.50 eV higher. Among the states within 0.1 eV of the edge, that vertical distance falls to about 0.32 eV.", "The gap of these bands, 1.62 eV, is well under HSE06's with spin–orbit coupling, 2.75, but HSE06 can overstate the gaps of such compounds, so either may be the nearer."], "on_the_method": {"known_error": "We have no test on bands as narrow as its electrons' and holes', whose masses depend strongly on the functional, and whose real carriers often hop as small polarons."}}, "run_times": {"this_property": ["r²SCAN single point with band energies, 5 runs (26 atoms, 3×3×3 k-mesh): from 13 s (bands at 48 k-points) to 60 s (bands at 320 k-points) on 16 vCPUs, summing to 3.4 min.", "BoltzTraP2, band interpolation and Boltzmann transport (26 atoms, 6 bands, 569 irreducible k-points): 6 s on 4 vCPUs (Intel Xeon).", "Together these used 55 vCPU-minutes."]}}